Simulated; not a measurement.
{"formula": "Zr2CuAg", "space_group": "Pmma", "property": "plasma frequency and Fermi velocity", "method": {"name": "r²SCAN", "program": "The DFT code and BoltzTraP2 26.3.1", "known_error": "In our tests on 28 metals, its plasma frequencies missed the measured ones by 13% in the median and were mostly too high, most of all in the magnets Fe and FeSn, at 1.7 and 2.6 times the measured."}, "notes": ["BoltzTraP2 interpolated the bands from 1500 irreducible k-points. The sums over the Fermi surface are at 300 K, without spin–orbit coupling. The plasma frequency is Drude's, unscreened. All electrons are taken to have one mean free path λ, which isn't calculated. Correlations that make electrons heavier are left out."], "structure": {"cell": {"a": 4.824, "b": 4.806, "c": 6.473}, "sites": [["Zr", "2e", 0.25, 0, 0.1541], ["Zr", "2f", 0.25, 0.5, 0.851], ["Cu", "2e", 0.25, 0, 0.609], ["Ag", "2f", 0.25, 0.5, 0.396]], "relaxed_in": "r²SCAN", "starting_structure": "a calculated one from the Open Quantum Materials Database"}, "values": {"plasma_frequency_eV": 4.51, "rms_fermi_velocity_1e5_m_per_s": 5.06, "resistivity_times_mean_free_path_1e-16_ohm_m2": 12.9, "lowest_plasma_frequency_eV": 4.19, "highest_plasma_frequency_eV": 4.69, "resistivity_times_mean_free_path_along_best_axis_1e-16_ohm_m2": 11.9, "resistivity_times_mean_free_path_along_worst_axis_1e-16_ohm_m2": 14.9}, "ground_state": {"method": "r²SCAN", "program": "dft", "energy_above_hull_meV_per_atom": 54, "magnetic_order": "none"}, "notes_on_the_results": {"notes": ["The plasma frequency is 4.69 eV along a, 4.62 along b and 4.19 along c, with a root mean square of 4.51. On their own k-mesh, these sums have 0.57 states per eV and atom at the Fermi level.", "The resistivity times λ is 11.9 × 10⁻¹⁶ Ω m² along a, 12.3 along b and 14.9 along c, with a harmonic mean of 12.9."]}, "run_times": {"this_property": ["r²SCAN single point with band energies (8 atoms, 294 k-points, bands at 96 k-points): 28 s on 4 vCPUs (Intel Xeon).", "r²SCAN single point with band energies, 6 runs (8 atoms, 294 k-points): from 13 s (bands at 581 k-points) to 26 s (bands at 1,500 k-points) on 16 vCPUs (Intel Xeon), summing to 1.8 min.", "BoltzTraP2, band interpolation and Boltzmann transport, 4 runs (8 atoms, 4 bands): from 4 s (96 irreducible k-points) to 15 s (1,500 irreducible k-points) on 4 vCPUs (AMD EPYC), summing to 29 s.", "Together these used 33 vCPU-minutes."]}}